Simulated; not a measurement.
{"material": "GaN with Ca on 16.7% of the cation sites and Sn on 16.7% of the cation sites, stress-free", "series": ["GaN with 8 Ca on cation sites and 8 X on cation sites, in a cell of 48 formula units, stress-free: the element X changes", "GaN with 8 X on cation sites and 8 Sn on cation sites, in a cell of 48 formula units, stress-free: the element X changes", "GaN with n Ca on cation sites and n Sn on cation sites, in a cell of 48 formula units, stress-free: the number n changes"], "method": "Plane-wave PAW DFT in our DFT code, with static nuclei, in a neutral periodic cell of 48 formula units, Ga32Ca8Sn8N48. Structures were searched with the learned potential PET-MAD, which also proposed the steps, and relaxed on r²SCAN+rVV10's forces at the k-point (¼, ¼, ¼). Values in r²SCAN, PBEsol and LDA are each relaxed again in that functional, on its own lattice, and HSE06's are single points on the r²SCAN+rVV10 structures. Energies, gaps and charges are taken on four k-points that include Γ, after a search for lower electronic states, which also tries spin in the main method, and in the others if the gap is narrow. A gap is between the last filled and the first empty level there, a defect's included. The smooth cutoff is centred at 570 eV, or 510 eV in HSE06. The cell's size and c/a are free, and it keeps its hexagonal shape. The cations are in one fixed quasi-random arrangement. Coordinations are Hoppe's effective ones, with their weighted bond lengths. The dopants' and vacancies' sites aren't searched again in the reversed state, so it can differ in energy. Uniform reversal is a climbing elastic band on which the columns of atoms along c are held in step. The atoms are otherwise free. A barrier is its top over the starting state. That top wasn't tested for a second unstable direction, so a lower way may lie beside it. The polarisation is half the charge that a reversal moves along c, by Berry phases. Those phases, and the images' and the reversed state's energies, are at (¼, ¼, ¼). The steepest slope is the field along c at which the band's own path would run downhill throughout. Nothing is relaxed in a field, so it only estimates the intrinsic coercive field. Real films switch by nuclei and moving walls, at lower fields. The free path holds no atoms, and its barrier depends on the cell's size. It was searched with PET-MAD, on which its way between the saddles rests. The other methods have only the saddle that is highest in the main one.", "known_errors": ["The checks against measurements give mean differences, for r²SCAN+rVV10 unless another method is named. Our marks were set beforehand. A value's is in brackets, and changes between compositions or stresses have to be within 50% of their size, with 80% going the right way.", "The polarisation, against the remanent one of AlScN, AlBN, AlYN, AlGdN, GaScN and ZnMgO films: 7% off on 15 values (mark 10%); the changes are 37% off; 6 of 6 go the right way. This met our marks.", "The steepest slope of a uniform reversal's energy against its polarisation, in stress-free cells, against alloy films' coercive fields: 4.0 times as large on 9 values (mark 50%). This missed our marks. In clamped AlScN it's 6 times. Films switch by nuclei and moving walls.", "That slope's relative changes, against those of coercive fields: the changes are 39% off; 12 of 14 go the right way. This met our marks.", "Barriers have no measured values. Other dopants weren't checked, nor the effects of vacancies.", "VASP's r²SCAN+rVV10 differs by 1% on 6 barriers (of 228 meV per formula unit on average).", "In undoped crystals, on 24 barriers (of 409 meV per formula unit on average), the differences from the RPA are 3% for r²SCAN+rVV10, 4% for r²SCAN, 8% for PBEsol, 4% for LDA and 2% for HSE06.", "The free path is searched twice, the second time harder, and the lower sound one is kept. ", "Our DFT code warns that the Berry phases' mesh is coarse, but 2×2×4 k-points changed 7 polarisations by 0.2% at most.", "Another quasi-random arrangement of the dopants changed 12 uniform barriers by 4% on average, and 19 meV per formula unit at most."], "starting_state": {"r²SCAN+rVV10": {"a_A": 3.329, "c_A": 5.351, "c_over_a": 1.607, "mean_u": 0.3806, "least_and_most_buckling_of_a_column_A": [0.35, 0.79], "volume_per_cation_site_A3": 25.68, "by_element": {"Ga": {"coordination": 3.9, "bond_A": 1.96, "bader_charge_e": 1.64}, "Ca": {"coordination": 4.0, "bond_A": 2.276, "bader_charge_e": 1.45}, "Sn": {"coordination": 3.9, "bond_A": 2.064, "bader_charge_e": 2.0}, "N": {"coordination": 3.6, "bond_A": 1.994, "bader_charge_e": -1.67}}}, "gap_eV": {"r²SCAN+rVV10": 0.78, "HSE06": 1.57}}, "uniform_reversal": {"by the layered hexagonal structure": {"motion": "Each buckled layer flattens, and buckles the other way.", "barrier_meV_per_formula_unit": {"r²SCAN+rVV10": 316.0, "r²SCAN": 325.8, "PBEsol": 295.5, "LDA": 301.0, "HSE06": 330.8}, "polarisation_uC_per_cm2": {"r²SCAN+rVV10": 119.7, "r²SCAN": 119.1, "PBEsol": 119.5, "LDA": 121.9}, "steepest_slope_as_a_field_there_and_back_MV_per_cm": {"r²SCAN+rVV10": [30.6, 29.6], "r²SCAN": [31.5, 30.6], "PBEsol": [29.1, 27.9], "LDA": [29.5, 28.4]}, "reversed_state's_energy_meV_per_formula_unit": {"r²SCAN+rVV10": -2.7, "r²SCAN": -1.9, "PBEsol": -1.4, "LDA": -2.3}, "r²SCAN+rVV10": {"anions'_mean_travel_against_the_cations_A": 1.279, "effective_charge_of_an_anion_over_that_travel_e": -3.0, "images": {"charge_switched_uC_per_cm2": [0.0, 5.2, 14.1, 28.4, 50.8, 81.3, 116.0, 154.5, 187.1, 209.8, 224.2, 233.6, 239.4], "energy_meV_per_formula_unit": [0.0, 14.0, 56.6, 124.3, 209.0, 285.7, 316.4, 281.2, 201.6, 120.5, 54.7, 11.8, -2.7], "largest_force_left_eV_per_A": 0.07}}, "top": {"r²SCAN+rVV10": {"a_A": 3.489, "c_A": 4.705, "c_over_a": 1.349, "mean_u": 0.4975, "least_and_most_buckling_of_a_column_A": [-0.02, 0.02], "volume_per_cation_site_A3": 24.79, "by_element": {"Ga": {"coordination": 3.7, "bond_A": 1.979, "bader_charge_e": 1.65}, "Ca": {"coordination": 4.7, "bond_A": 2.293, "bader_charge_e": 1.44}, "Sn": {"coordination": 4.5, "bond_A": 2.112, "bader_charge_e": 2.08}, "N": {"coordination": 3.7, "bond_A": 2.029, "bader_charge_e": -1.69}}}, "gap_eV": {"r²SCAN+rVV10": 0.8, "HSE06": 1.56}}}}, "lowest_free_path_found": {"search": "PET-MAD relaxed 10 paths, towards 1 reversed state. The one that was kept, by its r²SCAN+rVV10 top, began as the route by the layered hexagonal structure, taken by single columns. It has 19 high summits in PET-MAD, of which r²SCAN+rVV10 refined 1.", "barrier_meV_per_formula_unit": {"r²SCAN+rVV10": 80.5, "r²SCAN": 77.1, "PBEsol": 75.6, "LDA": 79.2, "HSE06": 75.6}, "r²SCAN+rVV10": {"barrier_eV_per_cell": 3.86, "barrier_over_the_lowest_uniform_one": 0.25, "columns_at_the_top": {"under a fifth of the way": 9, "on their way": 2, "over four fifths of the way": 13}}, "top": {"r²SCAN+rVV10": {"a_A": 3.343, "c_A": 5.38, "c_over_a": 1.609, "mean_u": 0.5244, "least_and_most_buckling_of_a_column_A": [-0.77, 0.8], "volume_per_cation_site_A3": 26.03, "by_element": {"Ga": {"coordination": 3.9, "bond_A": 1.958, "bader_charge_e": 1.64}, "Ca": {"coordination": 4.0, "bond_A": 2.283, "bader_charge_e": 1.46}, "Sn": {"coordination": 3.8, "bond_A": 2.062, "bader_charge_e": 2.0}, "N": {"coordination": 3.6, "bond_A": 1.991, "bader_charge_e": -1.67}}}, "gap_eV": {"r²SCAN+rVV10": 0.9, "HSE06": 1.69}}}, "changes": {"from": "GaN, stress-free", "the barrier to uniform reversal by the layered hexagonal structure, in meV per formula unit": {"r²SCAN+rVV10": -174.2, "r²SCAN": -169.6, "PBEsol": -172.6, "LDA": -186.0, "HSE06": -158.9, "methods_agree_on_the_sign": "yes"}, "the barrier on the lowest free path found, in meV per formula unit": {"r²SCAN+rVV10": -45.7, "r²SCAN": -42.9, "PBEsol": -42.9, "LDA": -47.4, "HSE06": -40.8, "methods_agree_on_the_sign": "yes"}, "the polarisation that reverses by the layered hexagonal structure, in μC/cm²": {"r²SCAN+rVV10": -14.5, "r²SCAN": -14.4, "PBEsol": -14.2, "LDA": -14.7, "methods_agree_on_the_sign": "yes"}}, "r²SCAN+rVV10_structure_at_the_top_by_the_layered_hexagonal_structure": {"cell_A": [[10.466, 0.0, 0.0], [0.0, 12.085, 0.0], [0.0, 0.0, 9.41]], "fractional_positions": {"Ga": "0.0019 0.0149 0.9775; 0.1640 0.2503 0.9721; 0.0002 0.1616 0.2358; 0.9890 0.9997 0.4633; 0.1622 0.2481 0.4692; 0.9955 0.1687 0.7063; 0.1509 0.4126 0.7098; 0.9889 0.6717 0.2163; 0.1636 0.9282 0.2220; 0.9930 0.5014 0.4694; 0.9853 0.6684 0.7217; 0.1583 0.9250 0.7206; 0.3336 0.1641 0.2294; 0.5052 0.4107 0.2295; 0.5060 0.2477 0.4808; 0.3309 0.4957 0.9632; 0.5053 0.7346 0.9473; 0.5062 0.9188 0.2221; 0.5206 0.7506 0.4927; 0.5096 0.9084 0.7222; 0.8405 0.2483 0.9686; 0.6661 0.1650 0.2271; 0.6754 0.9964 0.4755; 0.8312 0.2430 0.4742; 0.6779 0.1632 0.7214; 0.8378 0.4125 0.7138; 0.6631 0.4935 0.9572; 0.8332 0.9261 0.2033; 0.6734 0.5003 0.4854; 0.8303 0.7593 0.4738; 0.6858 0.6662 0.7226; 0.8404 0.9266 0.7368", "Ca": "0.1668 0.4098 0.2235; 0.3399 0.9945 0.9713; 0.3417 0.9967 0.4719; 0.3257 0.1631 0.7158; 0.5046 0.4182 0.7160; 0.3294 0.6759 0.7162; 0.6622 0.0072 0.9677; 0.8239 0.7599 0.9662", "Sn": "0.0003 0.4963 0.9674; 0.1621 0.7555 0.9668; 0.1523 0.7534 0.4729; 0.5007 0.2555 0.9664; 0.3407 0.6702 0.2213; 0.3308 0.4944 0.4786; 0.8281 0.4100 0.2261; 0.6682 0.6647 0.2186", "N": "0.9936 0.0046 0.2200; 0.1625 0.2273 0.2344; 0.9941 0.1621 0.4727; 0.1478 0.4183 0.4715; 0.0029 0.0075 0.7183; 0.1413 0.2584 0.7040; 0.0022 0.1762 0.9668; 0.1725 0.4131 0.9619; 0.9827 0.5133 0.2062; 0.1586 0.7457 0.2199; 0.9864 0.6605 0.4697; 0.1438 0.9169 0.4423; 0.9923 0.5022 0.7287; 0.1352 0.7628 0.7171; 0.0039 0.6623 0.9651; 0.1479 0.9183 0.9971; 0.3431 0.9971 0.2210; 0.5017 0.2502 0.2109; 0.3377 0.1904 0.4589; 0.5142 0.4134 0.4649; 0.3296 0.9687 0.7177; 0.5231 0.2366 0.7328; 0.3249 0.1830 0.9832; 0.4954 0.4275 0.9767; 0.3544 0.5018 0.2358; 0.5049 0.7590 0.2278; 0.3359 0.6753 0.4602; 0.5276 0.9046 0.4867; 0.3064 0.4914 0.7029; 0.5293 0.7407 0.7110; 0.3332 0.6590 0.9806; 0.5098 0.8842 0.9538; 0.6672 0.0001 0.2321; 0.8378 0.2418 0.2343; 0.6658 0.1661 0.4564; 0.8350 0.4155 0.4637; 0.6776 0.0044 0.7091; 0.8333 0.2520 0.7064; 0.6786 0.1893 0.9893; 0.8272 0.4106 0.9749; 0.6614 0.4926 0.2228; 0.8366 0.7607 0.2289; 0.6751 0.6607 0.4528; 0.8358 0.9177 0.4713; 0.6941 0.5091 0.7174; 0.8336 0.7570 0.7073; 0.6521 0.6469 0.9840; 0.8524 0.9364 0.9657"}}, "run_times": ["one route's r²SCAN+rVV10 relaxations and elastic bands in our DFT code, with starts and steps from PET-MAD (96 atoms): 1,057 s on 8 vCPUs (AMD EPYC 9755).", "a search for paths with PET-MAD, and its r²SCAN+rVV10 saddles in our DFT code, 2 runs (96 atoms): 2,905 to 5,412 s each on 16 vCPUs (AMD EPYC 9755, Intel Xeon 6975P-C).", "r²SCAN+rVV10 single points in our DFT code, with a search for lower electronic states and Bader charges (96 atoms): 916 s on 8 vCPUs (AMD EPYC 9755).", "the phases, bands and saddle relaxed again in r²SCAN, in our DFT code, with steps from PET-MAD (96 atoms): 669 s on 8 vCPUs (AMD EPYC 9755).", "r²SCAN single points in our DFT code, with a search for lower electronic states (96 atoms): 163 s on 8 vCPUs (AMD EPYC 9755).", "the phases, bands and saddle relaxed again in PBEsol, in our DFT code, with steps from PET-MAD (96 atoms): 444 s on 8 vCPUs (AMD EPYC 9755).", "PBEsol single points in our DFT code, with a search for lower electronic states (96 atoms): 657 s on 8 vCPUs (AMD EPYC 9755).", "the phases, bands and saddle relaxed again in LDA, in our DFT code, with steps from PET-MAD (96 atoms): 602 s on 8 vCPUs (AMD EPYC 9755).", "LDA single points in our DFT code, with a search for lower electronic states (96 atoms): 774 s on 8 vCPUs (AMD EPYC 9755).", "HSE06 single points in our DFT code, with a search for lower electronic states (96 atoms): 153 s on one H100.", "r²SCAN+rVV10 single points in our DFT code, with a search for lower electronic states and Berry phases (96 atoms): 241 s on 8 vCPUs (AMD EPYC 9755).", "r²SCAN single points in our DFT code, with a search for lower electronic states and Berry phases (96 atoms): 301 s on 8 vCPUs (AMD EPYC 9755).", "PBEsol single points in our DFT code, with a search for lower electronic states and Berry phases (96 atoms): 213 s on 8 vCPUs (AMD EPYC 9755).", "LDA single points in our DFT code, with a search for lower electronic states and Berry phases (96 atoms): 192 s on 8 vCPUs (AMD EPYC 9755)."]}